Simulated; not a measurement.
{"formula": "Sr2Sc2Bi2S", "space_group": "I4/mmm", "property": "magnetic ordering temperature, exchange couplings and magnons", "method": {"name": "r²SCAN linear response, with a classical Monte Carlo", "program": "The DFT code and UppASD 6.0.2"}, "notes": ["The spins are turned slightly, with all the electrons free to relax, and the energy is mapped on E = −Σ J e·e over pairs of unit vectors, so a positive J favours parallel spins.", "The Curie–Weiss temperature is much rougher than an ordering temperature, and can have the wrong sign where couplings compete.", "A coupling's neighbours are the number of such pairs that an atom of its first site has, on average.", "The values leave out spin–orbit coupling."], "caution": "Some of these results are doubtful; see the notes after them.", "structure": {"cell": {"a": 4.893, "c": 17.079}, "sites": [["Sr", "4e", 0, 0, 0.1718], ["Sc", "4c", 0, 0.5, 0], ["Bi", "4e", 0, 0, 0.3745], ["S", "2a", 0, 0, 0]], "relaxed_in": "r²SCAN+rVV10", "starting_structure": "a calculated one from the Alexandria database"}, "values": {"curie_temperature_K": 153, "mean_field_temperature_K": 198, "curie_weiss_temperature_K": 198, "model_keeps_the_order": true, "magnon_bandwidth_meV": 206, "spin_wave_stiffness_meV_Å2": 642, "exchange_stiffness_pJ_per_m": 1.7, "mean_spins_with_what_they_induce_μB": {"Sc": 0.69}, "chief_couplings": [{"pair": "Sc–Sc", "distance_Å": 3.46, "neighbours": 4, "J_meV": 4.75}, {"pair": "Sc–Sc", "distance_Å": 4.89, "neighbours": 2, "J_meV": 5.58}, {"pair": "Sc–Sc", "distance_Å": 4.89, "neighbours": 2, "J_meV": 2.03}, {"pair": "Sc–Sc", "distance_Å": 6.92, "neighbours": 4, "J_meV": 2.0}, {"pair": "Sc–Sc", "distance_Å": 7.74, "neighbours": 8, "J_meV": 0.87}, {"pair": "Sc–Sc", "distance_Å": 9.21, "neighbours": 8, "J_meV": 0.19}, {"pair": "Sc–Sc", "distance_Å": 9.79, "neighbours": 2, "J_meV": 2.59}, {"pair": "Sc–Sc", "distance_Å": 9.79, "neighbours": 2, "J_meV": -0.73}, {"pair": "Sc–Sc", "distance_Å": 12.47, "neighbours": 8, "J_meV": -0.48}, {"pair": "Sc–Sc", "distance_Å": 14.68, "neighbours": 2, "J_meV": 1.55}, {"pair": "Sc–Sc", "distance_Å": 14.68, "neighbours": 2, "J_meV": -0.98}]}, "ground_state": {"method": "r²SCAN+rVV10", "program": "dft", "energy_above_hull_meV_per_atom": 46, "magnetic_order": "ferromagnetic"}, "notes_on_the_results": {"notes": ["In this calculation it is a metal. The moments on Sr (0.13 μB) and S (0.11 μB) count as induced, and not as spins. Induced moments are by Hirshfeld's partitioning.", "All of one atom's couplings add up to: Sc +51.1 meV. The model fades them out between 12 and 24 Å, and each sum is of the faded ones, though the chief couplings are given whole.", "In the model this order is stable against every small turn, so no spiral, canting or other order lies lower.", "Moments this small change their size as they turn, which the model leaves out, so the temperatures may be wrong by a factor of two or more.", "The magnons are from linear spin-wave theory without anisotropy. Their stiffness is the geometric mean of three principal values that run from 370 to 850 meV Å². The higher magnons would be broadened by the electrons' spin flips. The model holds these small moments at a fixed size, so its magnons may be far off.", "The response is on a k-mesh of 512 points, with a smearing of 0.1 eV.", "A metal's distant couplings converge slowly. In our test on 142 metals of up to 16 atoms, by the force theorem, a k-mesh 1.5 times as fine, with the couplings faded out by 36 Å, changed the mean-field temperature by a median 1%. It changed those stiffnesses and magnon speeds that we would give as values by a median 3%, and one in ten by over 14%, and it reversed the order's stability against small turns in 9 of the metals.", "The remaining notes are on the crystal's structure and ground state.", "DFT often gives a metal weak moments that the real one lacks, so this one's may not be real."]}, "run_times": {"this_property": ["r²SCAN single point (7 atoms, 72 k-points, spin-polarised, light settings): 9 s on 4 vCPUs (AMD EPYC).", "r²SCAN single point with exchange couplings (7 atoms, 512 k-points, spin-polarised): 20 min on 8 vCPUs (Intel Xeon).", "UppASD, classical Heisenberg Monte Carlo temperature scan with the model's ground state and spin waves (2 spins and 556 couplings per cell, supercells of some thousands of spins): 4.2 min on 2 vCPUs (Intel Xeon).", "Together these used 2.9 vCPU-hours."]}}